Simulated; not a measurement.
{"formula": "BaInAlF6", "space_group": "P3m1", "property": "surface energy and band edges", "of": {"face": "(1 0 -1 1)", "terminations": ["InF, with F at 0.18 Å beneath it as cut", "2 F, with Al at 0.23 Å beneath it as cut"]}, "method": {"name": "r²SCAN on a slab", "program": "dft"}, "notes": ["The cut breaks 13.0 Ba–F (2.77 to 3.09 Å), 5.2 In–F (2.82 Å) and 2.6 Al–F (1.82 Å) bonds per nm², for the two new faces together.", "The slab's two sides differ, so its energy and stress are their means, and any pair of numbers is in the order of the terminations.", "The slab is bare and stoichiometric. A learned potential (PET-OMat) chose its cut.", "The remaining notes are on the crystal's structure and ground state.", "The gap of a halide in r²SCAN is typically 25 to 35% too narrow, by our tests."], "caution": "Some of these results are doubtful; see the notes after them.", "structure": {"cell": {"a": 5.639, "c": 4.739}, "sites": [["Ba", "1a", 0, 0, 0], ["In", "1b", "1/3", "2/3", 0.4555], ["Al", "1c", "2/3", "1/3", 0.6624], ["F", "3d", 0.514, 0.486, 0.8815], ["F", "3d", 0.8236, 0.1764, 0.4579]], "relaxed_in": "r²SCAN", "starting_structure": "a calculated one from the Alexandria database", "slab": {"atoms": 54, "thickness_A": 20.4, "surface_cell": {"a": 5.64, "b": 7.37, "gamma": 67.5}}}, "values": {"mean_surface_energy_J_per_m2": null, "ionisation_energy_eV": null, "electron_affinity_eV": null}, "ground_state": {"method": "r²SCAN", "program": "dft", "energy_above_hull_meV_per_atom": 50, "magnetic_order": "none"}, "notes_on_the_results": {"notes": ["Those differ slightly, which adds to the error of any difference between the runs, and can by itself fail a check.", "As cut, the slab has an electric field inside, from a polar cut or from charge that passes between its sides, and it wasn't relaxed. Another termination of this face needn't have one. Such a field tilts a slab's levels, and makes its energy depend on its thickness. So its figures are unreliable, and none is given as a value."], "on_the_method": {"known_error": "None applies, since it gives no value."}}, "run_times": {"this_property": ["The learned potential PET-OMat, first guess at the structure, which DFT may not use (9 atoms): 11 s on 4 vCPUs (AMD EPYC).", "The learned potential PET-OMat, screening and relaxations of candidate slabs, 5 runs (at most 128 atoms): from 71 s (1 face) to 6.4 min (12 faces) on 16 vCPUs, summing to 13 min.", "r²SCAN single point, 10 runs: from 24 s (54 atoms, 16 k-points, cell with vacuum) to 3.5 min (54 atoms, 100 k-points, cell with vacuum) on 16 vCPUs, summing to 12 min.", "r²SCAN single point, 6 runs: from 12 s (9 atoms, 135 k-points) to 42 s (36 atoms, 6 k-points, cell with vacuum) on 4 vCPUs (Intel Xeon), summing to 2.0 min.", "r²SCAN single point, 2 runs (45 atoms, cell with vacuum): 78 s (20 k-points) and 8.6 min (120 k-points) on 16 vCPUs (Intel Xeon).", "r²SCAN relaxation in a fixed cell, 2 runs (8 k-points, cell with vacuum): 21 s (36 atoms, 6 steps) and 51 s (54 atoms, 8 steps) on 16 vCPUs (Intel Xeon).", "r²SCAN single point with band energies (54 atoms, 15 k-points, bands at 22 k-points, cell with vacuum): 80 s on 16 vCPUs (Intel Xeon).", "r²SCAN single point with band energies, 2 runs (9 atoms, bands at 1 k-point): 7 s (48 k-points) and 8 s (80 k-points) on 4 vCPUs (Intel Xeon).", "HSE06 single point with band energies (9 atoms, 48 k-points, bands at 1 k-point): 14 s on 16 vCPUs (AMD EPYC).", "HSE06 single point (36 atoms, 6 k-points, cell with vacuum): 38 s on 16 vCPUs (AMD EPYC).", "Together these used 10 vCPU-hours.", "These runs were for 7 cuts of its faces together."]}}